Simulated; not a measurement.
{"property": "adsorption energy", "adsorbate": "SiMe2(NMe2)2", "adsorbate_name": "bis(dimethylamino)dimethylsilane", "adsorbate_formula": "C6H18N2Si", "surface": "Ru(0001), with a full layer of H in fcc hollows", "series": ["Adsorption of SiMe2(NMe2)2 on Ru(0001), changing how the surface is ended"], "definition": "The energy of the slab with one adsorbate, less those of the relaxed clean slab and the free adsorbate, so that a negative one means binding. It has no zero-point, thermal or spin–orbit term.", "method": "Plane-wave PAW DFT, with a dipole correction and Gaussian smearing of 0.2 eV, extrapolated to none. r²SCAN+rVV10 relaxed the slabs at a cutoff of 570 eV with a shifted 2×2 mesh, and their energies are single points with a shifted 3×3 mesh. rev-vdW-DF2 and vdW-DF2 each relaxed the lowest structure and its references again, with no search of its own (so a looser form may be lower in it) and with the slab scaled to its own lattice, at 510 eV (570 for vdW-DF2). The free adsorbate is in a box, at Γ with 0.01 eV of smearing, relaxed from a conformer that the learned potential OrbMol chose. The DFT code's cutoffs are the middle of a smooth edge, and its single points have its search for lower electronic states. The slab's runs have no spin.", "slab": "The slab was cut from the bulk crystal, with 4 atomic layers. The lowest 2 are held at the bulk's places. Its cell has 64 Ru and 16 H, and one adsorbate on one side, which is 0.99 per nm².", "search": "The learned potential PET-MAD with D3 and another learned potential proposed poses from 240 starts and 48 further moves. DFT took a few steps in 10 trials, and went on to relax 5. The search was for the whole molecule, and didn't look for its reactions, whose products may lie much lower. Starts were put in contact, so a barrier may lie between the gas and a structure here.", "known_errors": "This sort of face wasn't checked against measurements. On others r²SCAN+rVV10 mostly bound small adsorbates too strongly, with mean errors of 23% for atoms, radicals and CO on bare metals, 31% for other molecules there and 41% on bare conducting compounds. Against the RPA on its own structures, on Cu, Ru, Mo and TiN, r²SCAN+rVV10 bound molecules more strongly by 0.42 eV on average (44%, in 38 cases), and atoms and radicals by 0.45 eV (12%, in 17). rev-vdW-DF2 did so by 21% and 13%. In 70 random cases, two searches that were at least as thorough as this one differed by over 0.05 eV in five (by up to 1.2 eV, or about 50%), and in a sixth only one of them found a minimum with the molecule whole. So a lower structure is missed in a few per cent or more. In 25 cases, 1.3 to 2 times the area moved the energy by 0.02 eV on average (1%), and 0.19 at most. On ten metallic faces two more held layers moved CO's and O's energies by 0.06 eV on average (2%), and by 0.13 at most.", "adsorption_energy_eV": {"r²SCAN+rVV10": -0.74, "rev-vdW-DF2": -0.6, "vdW-DF2": -0.55}, "agreement": "The 3 functionals agree on the sign. They span 0.19 eV, or 26% of r²SCAN+rVV10's value.", "lower_product_from_another_start": {"about": "So in r²SCAN+rVV10 the whole adsorbate is at best metastable. The barrier to this wasn't calculated and may be high, and other products may lie lower.", "binding": "It has become C6H19N2Si (with H from the slab, with no bond to the surface). Within the slab 3 Ru–H bonds opened.", "energy_from_the_same_zero_eV": {"r²SCAN+rVV10": -0.84, "rev-vdW-DF2": -0.72, "vdW-DF2": -0.66}}, "log10_of_the_desorption_rate_per_s": {"about": "Only an estimate, which takes the binding energy for the barrier. Its prefactor of 1e16 per second is assumed, and could be off by two or three powers of ten. Each 0.1 eV of error in the energy is about another, and r²SCAN+rVV10 mostly binds too strongly, so the true rate is probably higher, and may lie outside the range. A reaction may come first.", "150 °C": {"r²SCAN+rVV10": 7, "range_over_the_functionals": [7, 9]}, "300 °C": {"r²SCAN+rVV10": 9, "range_over_the_functionals": [9, 11]}}, "in_r²SCAN+rVV10": {"geometry": {"about": "A bond here is a distance within 0.4 Å of the sum of two covalent radii, or 0.3 Å with H.", "binding": "No atom of it is within bonding distance of the surface, and it has no ordinary hydrogen bond.", "pair_that_comes_nearest_to_a_bond_ang": {"adsorbate N to surface Ru": 3.46}, "height_of_its_lowest_N_over_the_outermost_Ru_ang": 3.47, "its_most_changed_bonds_free_and_adsorbed_ang": {"Si–N": [[1.724, 1.755], [1.724, 1.753]], "C–N": [[1.445, 1.46], [1.445, 1.457], [1.448, 1.459], [1.448, 1.457]], "C–H": [[1.089, 1.103], [1.098, 1.09], [1.101, 1.095], [1.098, 1.095]]}, "largest_move_in_the_slab_but_for_H_ang": {"Ru": 0.02}, "shortest_distance_to_its_periodic_images_ang": 3.86}, "parts_of_the_energy_eV": {"straining_the_slab": 0.01, "straining_the_adsorbate": 0.36, "between_its_periodic_images_without_the_slab": -0.02, "joining_the_two_in_those_shapes": -1.09}, "rVV10's_term_within_the_whole_eV": -0.75, "bader_charges_e": {"net_on_the_adsorbate's_atoms": 0.07}, "dipole_of_the_free_adsorbate_debye": 0.06, "work_function_clean_and_covered_eV": [5.08, 4.2], "d_band_centre_of_the_clean_site_from_the_fermi_level_eV": {"Ru": -1.82}, "other_relaxed_structures": [{"binding": "No atom of it is within bonding distance of the surface, and it has no ordinary hydrogen bond.", "energy_from_the_same_zero_eV": -0.7}], "structure": {"about": "In Å, from the slab's nearest atom, with z along the outward normal.", "cell_ang": [[10.788, 0.0, 0.0], [-5.394, 9.343, 0.0], [0.0, 0.0, 28.0]], "adsorbate": ["Si -0.31 -2.96 3.21", "C 1.29 -3.91 3.10", "H 2.10 -3.37 3.60", "H 1.20 -4.88 3.60", "H 1.60 -4.09 2.07", "C -0.76 -2.69 5.01", "H -0.87 -3.64 5.54", "H -1.70 -2.15 5.12", "H 0.02 -2.12 5.53", "C -1.46 -5.36 2.62", "N -1.58 -3.91 2.47", "C -2.96 -3.51 2.71", "H -2.23 -5.86 2.02", "H -0.49 -5.72 2.27", "H -1.60 -5.69 3.67", "H -3.62 -4.04 2.01", "H -3.10 -2.45 2.55", "H -3.29 -3.76 3.73", "C 1.23 -0.80 2.63", "N -0.09 -1.40 2.46", "C -1.11 -0.38 2.69", "H 1.45 -0.53 3.67", "H 1.30 0.11 2.03", "H 2.02 -1.47 2.27", "H -2.11 -0.77 2.47", "H -0.94 0.47 2.03", "H -1.10 0.00 3.73"], "nearest_atoms_of_the_slab": ["H 0.00 0.00 0.00", "H -2.72 -4.71 0.00", "H 2.70 -4.70 0.01", "H 2.69 -0.02 0.01", "H -1.35 -7.03 0.01", "H 1.36 -2.37 0.02", "H 0.01 -4.70 0.02", "H -2.71 -0.03 0.02", "H -4.05 -2.35 0.02", "H -5.41 -4.70 0.02", "H -1.36 2.32 0.02", "H -1.40 -2.33 0.03", "H -4.06 -7.03 0.03", "Ru -4.06 -3.91 -1.02", "Ru -1.36 0.76 -1.02", "Ru -2.71 -6.25 -1.02", "Ru 1.34 -3.91 -1.02", "Ru 1.34 0.76 -1.02", "H 4.04 -2.36 0.03", "H 1.34 -7.03 0.03", "Ru 2.69 -1.58 -1.02", "Ru -0.01 -6.25 -1.02", "Ru -0.01 -1.58 -1.00", "Ru -1.36 -3.91 -1.00", "Ru -2.71 -1.58 -1.01"]}}, "as_the_other_functionals_relaxed_it": {"rev-vdW-DF2": {"lattice_longer_by_percent": 0.5, "distance_from_its_H_to_Ru_ang": 3.12}, "vdW-DF2": {"lattice_longer_by_percent": 3.6, "distance_from_its_H_to_Ru_ang": 3.2}}, "orbital_levels_from_the_vacuum_eV": {"about": "An empty level within 1.2 eV of the vacuum is left out.", "r²SCAN+rVV10": {"free_adsorbate": {"highest_filled": -4.92}}}, "runs_below": "They are those on the slab with its adsorbate, and any that ran out of memory. The references' had like inputs, and are left out with their warnings. The first steps were stopped after six on purpose, which the DFT code can call a failure.", "run_times": ["relaxations with a learned potential, and not DFT (107 atoms): 35 s on one shared H100.", "search for poses with the learned potential PET-MAD-S 1.6.0 and D3 (107 atoms): 1,230 s on 16 vCPUs (AMD EPYC).", "r²SCAN+rVV10 first steps from several poses in the DFT code, 3 runs (107 atoms): 585 to 1,671 s each on 8 vCPUs (AMD EPYC, Intel Xeon).", "r²SCAN+rVV10 relaxation, 4 runs (107 atoms): 119 to 2,797 s each on 8 vCPUs (Intel Xeon).", "r²SCAN+rVV10 single point, 5 runs (107 atoms): 309 to 1,466 s each on 8 vCPUs (AMD EPYC, Intel Xeon).", "rev-vdW-DF2 relaxation, 2 runs (107 atoms): 242 to 1,423 s each on 8 vCPUs (Intel Xeon).", "rev-vdW-DF2 single point, 2 runs (107 atoms): 123 to 149 s each on 8 vCPUs (AMD EPYC, Intel Xeon).", "vdW-DF2 relaxation, 2 runs (107 atoms): 515 to 659 s each on 8 vCPUs (Intel Xeon).", "vdW-DF2 single point, 2 runs (107 atoms): 123 to 242 s each on 8 vCPUs (AMD EPYC, Intel Xeon)."]}